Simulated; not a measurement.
{"formula": "Y3Ge4", "space_group": "Cmcm", "property": "dilute substitutional solute", "of": {"solute": "Cu"}, "method": {"name": "r²SCAN supercell, relaxed in a fixed cell and corrected for its strain", "program": "dft", "known_error": "In pure non-magnetic metals, plain r²SCAN missed 22 measured heats of solution by 0.13 eV on average and up to 0.5, 32 changes of volume by 0.6 Å³ and up to 3.8, with transition metals' the worst, and 18 bindings with a vacancy by 0.07 eV and up to 0.2, and all three heats at saturation were 0.3 to 0.7 eV too high; no compound was checked."}, "notes": ["One atom of Cu took the place of one of Ge or Y in a supercell of 70 atoms that repeats every 10.7 Å, and the atoms were relaxed in the fixed cell. Each of five unlike sites was calculated.", "An element's sites are numbered in the order in which the structure lists them."], "values": {"heat_of_solution_from_its_element_eV": null, "heat_of_solution_at_saturation_eV": null, "change_of_volume_Å3_per_solute_atom": null}, "structure": {"cell": {"a": 4.076, "b": 10.673, "c": 14.266}, "sites": [["Y", "4c", 0, 0.0459, 0.25], ["Y", "8f", 0, 0.3308, 0.0966], ["Ge", "4a", 0, 0, 0], ["Ge", "4c", 0, 0.7729, 0.25], ["Ge", "8f", 0, 0.3797, 0.6091]], "relaxed_in": "r²SCAN", "starting_structure": "a calculated one from the Materials Project"}, "ground_state": {"method": "r²SCAN", "program": "dft", "energy_above_hull_meV_per_atom": 1, "magnetic_order": "none"}, "notes_on_the_results": {"notes": ["With the Cu on Ge3, a check fails. Of the 48 atoms over 5.0 Å away, it moves 2 by more than the 0.5 Å that is allowed. The largest such move is Ge's 0.54 Å, so the supercell may be too small for it, or the crystal unstable. So the numbers below are only as calculated, and none counts as a value.", "Its heat of solution on Ge3 is 0.64 eV, counted from fcc Cu (space group Fm-3m). That is for the growth of the host that favours the solute most, with a chemical potential, counted from the element at 0 K, of −0.22 eV for Ge, in equilibrium with solid Y₂Ge₃ from our own calculations and solid YGe from the Materials Project. The heat would be 0.85 eV on Ge1, 1.14 eV on Ge2, 1.66 eV on Y1 and 2.10 eV on Y2, in the growth that favours each. At saturation the heat on Ge3 is 1.07 eV, with chemical potentials, counted from the elements at 0 K, of −0.42 eV for Cu and −0.22 eV for Ge, in equilibrium with solid Y₂Ge₃ from our own calculations, solid YGe from the Materials Project and solid Y₃Cu₂Ge₄ from Alexandria. That heat depends on how stable solid Y₂Ge₃ and solid Y₃Cu₂Ge₄ really are, for which only a predicted structure was used. The higher the heat at saturation, the less dissolves.", "With the Cu on Ge3, relaxing moves the nearest atoms: 3 Ge by 0.06 to 0.50 Å inwards; 6 Y by 0.02 Å outwards on average. The Cu ends 0.09 Å off the site, and as nearest neighbours has 3 Ge at 2.42 Å and 6 Y at 2.98 to 3.15 Å. By the cell's stress and the host's bulk modulus, each atom of Cu would swell the crystal by 3.1 Å³, or 14% of a mean atom's volume. The solute is set against the supercell relaxed without it, which lies 0.14 eV under the undistorted crystal. The Cu has next to no moment.", "On Ge1 the Cu would change the volume by −3.4 Å³, ends 0.65 Å off the site, and has 2 Ge at 2.44 Å. On Ge2 it would change the volume by +2.0 Å³, and has 2 Ge at 2.46 Å and 5 Y at 2.95 to 3.05 Å.", "With the Cu on Y1, a check fails. Of the 50 atoms over 5.0 Å away, it moves 4 by more than the 0.5 Å that is allowed. The largest such move is Ge's 0.56 Å, so the supercell may be too small for it, or the crystal unstable. With the Cu on Y2, a check fails. Of the 51 atoms over 5.0 Å away, it moves 1 by more than the 0.5 Å that is allowed. The largest such move is Ge's 0.51 Å, so the supercell may be too small for it, or the crystal unstable. That bears only on a much dearer site's figure.", "No site between the atoms was calculated. Each cell was relaxed again after the Cu had been pushed 0.3 Å off its place, so that no symmetry could hold it. That lowered the cell's energy by 0.12 eV for the lone Cu on Ge1, and the results above are for that form. A lower form may still have been missed. Zero-point motion and the entropy of vibrations are left out."]}, "run_times": {"this_property": ["Choice of a supercell: 2 s on 16 vCPUs (Intel Xeon).", "r²SCAN single point, 20 runs: from 44 s (14 atoms, 480 k-points) to 4.8 min (70 atoms, 96 k-points) on 16 vCPUs (AMD EPYC), summing to 51 min.", "r²SCAN relaxation in a fixed cell, 16 runs (70 atoms, 18 k-points): from 36 s (4 steps) to 2.9 min (8 steps) on 16 vCPUs (AMD EPYC), summing to 28 min.", "Together these used 21 vCPU-hours.", "Its runs, timed or not, include those on the perfect crystal, but not any shared ones behind its elements' energies and its competing phases."]}}